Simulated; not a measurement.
{"formula": "Rb2CeAg2Te4", "space_group": "C2/m", "property": "spin–orbit splittings at the band edges", "method": {"name": "r²SCAN with spin–orbit coupling", "program": "dft", "known_error": "In our tests on 11 semiconductors with no atom heavier than tellurium, r²SCAN's split-off energies were typically 5% under the measured ones (in Carrier and Wei, arXiv:cond-mat/0403409), while its gaps are usually too narrow, and its spin splittings have had only one test against measurement (Sakano et al., arXiv:1205.3005)."}, "notes": ["The bands, and so the gap, were made self-consistent with spin–orbit coupling, with no atom moved.", "The crystal has an inversion, which with time reversal keeps every level twofold, so no band's spins are split.", "Coordinates of k are in the reciprocal axes of the conventional cell.", "The remaining notes are on the crystal's structure and ground state.", "r²SCAN leaves the 4f electron of trivalent Ce at the Fermi level, which can make an insulator a metal. A partly filled 4f shell has several states in r²SCAN, and a calculation can end in one that is up to 0.1 eV per atom above the lowest.", "The ground state's two gaps alone don't show whether spin–orbit coupling has inverted the bands.", "r²SCAN+rVV10 puts Cu's and Ag's filled d levels too high, so such a compound's gap is typically 0.6 to 1.1 eV too narrow, and can close."], "caution": "Some of these results are doubtful; see the notes after them.", "structure": {"cell": {"a": 16.332, "b": 4.52, "c": 8.595, "beta": 109.48}, "sites": [["Rb", "4i", 0.1341, 0, 0.5713], ["Ag", "4i", 0.317, 0, 0.0128], ["Ce", "2a", 0, 0, 0], ["Te", "4i", 0.1965, 0, 0.1944], ["Te", "4i", 0.487, 0, 0.2401]], "relaxed_in": "r²SCAN+rVV10", "starting_structure": "a calculated one from the Alexandria database"}, "values": {"r²SCAN_gap_without_the_coupling_eV": 0.21, "r²SCAN_gap_with_the_coupling_eV": 0.11, "valence_top_at": "Γ", "conduction_bottom_at": "zone-boundary point k = (0.5, 0.5, 0)", "valence_spin_splitting_meV": 0, "valence_spin_splitting_coefficient_α_eV_Å": 0, "conduction_spin_splitting_meV": 0, "conduction_spin_splitting_coefficient_α_eV_Å": 0}, "ground_state": {"method": "r²SCAN+rVV10", "program": "dft", "energy_above_hull_meV_per_atom": 0, "magnetic_order": "none"}, "notes_on_the_results": {"notes": ["In so narrow a gap the coupling may have inverted the bands, which this calculation doesn't check.", "Without the coupling, the valence edge at Γ has three levels within 705 meV. With it, the second pair of levels there lies 397 meV lower than the first, and the third 807 meV lower. The closest fit to one threefold level has a split-off energy of 357 meV. That doesn't count as a value, since levels so far apart may be unrelated, and fit by chance.", "Without the coupling, the conduction edge isn't a threefold level that lies clear of the other bands, so it gets no split-off energy.", "The remaining notes are on the crystal's structure and ground state.", "Its Ce comes out tetravalent, with no moment, which is doubtful in a compound without N, O, F or Cl: in our tests Ce was trivalent in all 30 such compounds that had a gap and a measured structure, though most of their formulas ask for that. So the real crystal, if it exists, may have moments on Ce, and then a narrower gap or none, whatever the method's usual error."]}, "run_times": {"this_property": ["r²SCAN single point, 2 runs (9 atoms): 22 s (36 k-points) and 24 s (128 k-points) on 4 vCPUs (Intel Xeon).", "r²SCAN single point with band energies (9 atoms, 80 k-points, bands at 141 k-points): 32 s on 16 vCPUs (Intel Xeon).", "r²SCAN single point with band energies (9 atoms, 80 k-points, bands at 13 k-points): 30 s on 4 vCPUs (Intel Xeon).", "r²SCAN+SOC single point with band energies (9 atoms, 60 k-points, with a search for the band edges over many further k-points): 18 s on 16 vCPUs (AMD EPYC).", "Together these used 18 vCPU-minutes."]}}